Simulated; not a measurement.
{"formula": "RhPd3Sb2", "space_group": "C2/m", "property": "relaxed structure and formation energy", "method": {"name": "r²SCAN", "program": "dft", "known_error": "On compounds other than oxides and halides in our tests, it missed measured formation enthalpies by 0.06 eV per atom and volumes by 1.6% on average. Its competing phases and elements may have used any of our builds. Put on one zero, their energies agreed within 0.13 meV per atom in nine of ten, but about one magnetic run in fifty ended in another state."}, "notes": ["A learned potential took the relaxation's first steps, and DFT finished it. No distortion of lower symmetry was looked for, except any that an order of spins or orbitals brings, so the crystal may be unstable against one.", "The values with spin–orbit coupling rest on a further run, with no atom moved. All the others leave it out.", "The hull is built from a list of measured and predicted phases of these elements, in the same method. Most of those were relaxed by a learned potential and then loosely by DFT, which in a few left the potential's cell as it was.", "In our tests the cohesive energies of 22 transition metals missed by 0.4 eV per atom on average, and a compound carries its elements' errors in proportion.", "The states at the Fermi level are averaged over about 0.1 eV.", "A label such as Pd1 counts that element's sites, in the structure's order.", "The formation energy is relative to fcc Rh, fcc Pd (ferromagnetic in r²SCAN, unlike the real metal; the moments lower that metal by about 10 meV per Pd atom) and rhombohedral Sb.", "Our list of phases has no other structure of this formula, so none was compared."], "values": {"formation_energy_eV_per_atom": -0.35, "energy_above_hull_meV_per_atom": 115, "cohesive_energy_eV_per_atom": 4.16, "band_gap_eV": 0.0, "states_at_fermi_level_per_eV_per_atom": 0.59, "unenhanced_sommerfeld_coefficient_mJ_per_K2_per_mol_of_atoms": 1.4, "density_g_per_cm3": 10.58, "volume_Å3_per_atom": 17.41, "magnetic_order": "none", "formation_energy_with_spin_orbit_eV_per_atom": -0.343, "band_gap_with_spin_orbit_eV": 0.0, "states_at_fermi_level_with_spin_orbit_per_eV_per_atom": 0.6, "dimensions_of_bonding": 3, "is_polar": false, "nearest_neighbours_Å": {"Pd–Sb": 2.65, "Rh–Sb": 2.68}, "neighbours": {"Rh": "4 Sb at 2.68 Å and 8 Pd (4 at 2.85, 2 at 2.90 and 2 at 3.03 Å) [cuboctahedron]", "Pd1": "4 Sb (2 at 2.73 and 2 at 2.83 Å), 4 Rh at 2.85 Å and 4 Pd at 2.87 Å [cuboctahedron]", "Pd2": "5 Sb (1 at 2.65, 2 at 2.84 and 2 at 2.88 Å), 4 Pd (2 at 2.87 and 2 at 3.23 Å) and 2 Rh at 2.90 and 3.03 Å", "Sb": "7 Pd at 2.65 to 2.88 Å and 2 Rh at 2.68 Å"}, "shortest_distances_of_other_pairs_Å": {"Sb–Sb": 3.6, "Rh–Rh": 3.89}, "lowest_mixture_of_other_formulas": [{"formula": "Pd8Sb3", "space_group": "R-3c", "share_of_atoms": 0.688, "formation_energy_eV_per_atom": -0.45, "structure_is_from": "the Materials Project"}, {"formula": "RhSb", "space_group": "Pnma", "share_of_atoms": 0.208, "formation_energy_eV_per_atom": -0.524, "structure_is_from": "the Materials Project"}, {"formula": "Rh3Sb2", "space_group": "Cmcm", "share_of_atoms": 0.104, "formation_energy_eV_per_atom": -0.449, "structure_is_from": "our own calculations"}], "energy_above_that_mixture_meV_per_atom": 115}, "structure": {"cell": {"a": 13.11, "b": 3.885, "c": 4.161, "beta": 99.57}, "sites": [["Rh", "2a", 0, 0, 0], ["Pd", "2d", 0, 0.5, 0.5], ["Pd", "4i", 0.163, 0, 0.6071], ["Sb", "4i", 0.3572, 0, 0.9099]], "relaxed_in": "r²SCAN", "before_relaxation": {"source": "a calculated one from the Alexandria database", "space_group": "C2/m", "cell": {"a": 13.119, "b": 3.92, "c": 4.194, "beta": 98.92}, "sites": [["Rh", "2a", 0, 0, 0], ["Pd", "2d", 0, 0.5, 0.5], ["Pd", "4i", 0.1632, 0, 0.6016], ["Sb", "4i", 0.3563, 0, 0.915]]}}, "notes_on_the_results": {"notes": ["No lower state came from starting with parallel or opposed spins."]}, "run_times": {"relaxation_and_ground_state": ["The learned potential PET-MAD, first guess at the structure, which DFT may not use (6 atoms): 8 s on 4 vCPUs (AMD EPYC).", "r²SCAN single point, 7 runs (6 atoms): from 12 s (336 k-points, light settings) to 36 s (972 k-points) on 4 vCPUs (Intel Xeon), summing to 2.6 min.", "r²SCAN single point, 4 runs (12 atoms, spin-polarised, light settings): from 19 s (168 k-points) to 28 s (192 k-points) on 16 vCPUs (Intel Xeon), summing to 96 s.", "r²SCAN relaxation (6 atoms, 405 k-points, 7 steps): 15 s on 16 vCPUs (Intel Xeon).", "r²SCAN single point with band energies (6 atoms, 420 k-points, bands at 561 k-points): 14 s on 16 vCPUs (Intel Xeon).", "r²SCAN single point with density of states (6 atoms, 196 k-points, 1,568-point k-mesh for the density of states): 9 s on 16 vCPUs (Intel Xeon).", "r²SCAN+SOC single point with density of states (6 atoms, 196 k-points, 1,568-point k-mesh for the density of states): 32 s on 16 vCPUs (Intel Xeon).", "Together these used 55 vCPU-minutes."]}}